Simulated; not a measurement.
{"formula": "BaSr2Ga2Sn2", "space_group": "Immm", "property": "orbital make-up of the electronic states", "method": {"name": "r²SCAN, with Löwdin's projections of the states", "program": "our DFT code", "known_error": "In our tests on 61 crystals, our DFT code and VASP agreed within 0.05 eV on a centre and 1 point on a share nine times in ten, but another choice of orbitals often changes a share by 10 to 60% of itself, and typically moves a centre by 0.1 eV, or by 0.3 for an early metal's d and 0.7 for a metal's p."}, "notes": ["Our DFT code projects the states on free atoms' orbitals, made orthogonal by Löwdin's method, and our own script averages over energy, so counts and shares are approximate.", "A shell's centre is the mean energy of the middle 80% of its filled states, over all its element's atoms, and its marks are the means around their 10% and 90% points. Its count includes its share of the bonds, so a formally empty shell has one too.", "Energies are from the Fermi level, and states are counted down to −17 eV. A shell may have gaps between its marks, so its centre is a mean and needn't be a level. Weight in a distant band can pull a mark far out, and the centre too.", "Densities of states are of both spins, and are converged to about 5%, except beside narrow peaks and in dips. Those at the Fermi level are averaged over about 0.1 eV, so beside a steep edge they take in its tail.", "The rest of the states lies in shells that aren't named, such as most elements' outer s, or in no orbital, as between the atoms. Most metals' empty p shells aren't projected on, so their neighbours' counts and shares take in part of that weight.", "The empty d shells of Ba and Sr are projected on for the shares, and not for the counts.", "The d shells of Ba and Sr are wide enough to take in part of the neighbours' states, so their weight at the Fermi level can be too high.", "These states are calculated without spin–orbit coupling, which would split Ba 5p and Sn 5p."], "structure": {"cell": {"a": 4.502, "b": 5.08, "c": 19.744}, "sites": [["Ba", "2a", 0, 0, 0], ["Sr", "4j", 0.5, 0, 0.1811], ["Ga", "4i", 0, 0, 0.4377], ["Sn", "4j", 0.5, 0, 0.3587]], "relaxed_in": "r²SCAN", "starting_structure": "a calculated one from the Open Quantum Materials Database"}, "values": {"filled_shells": {"Ba 5p": {"electrons_per_atom": 6.0, "centre_eV": -13.71, "lower_mark_eV": -13.8, "upper_mark_eV": -13.2}, "Ga 4s": {"electrons_per_atom": 1.2, "centre_eV": -6.55, "lower_mark_eV": -8.7, "upper_mark_eV": -3.4}, "Ga 4p": {"electrons_per_atom": 2.6, "centre_eV": -2.46, "lower_mark_eV": -7.4, "upper_mark_eV": -0.5}, "Sn 5s": {"electrons_per_atom": 1.5, "centre_eV": -7.19, "lower_mark_eV": -8.6, "upper_mark_eV": -4.0}, "Sn 5p": {"electrons_per_atom": 3.6, "centre_eV": -1.79, "lower_mark_eV": -4.5, "upper_mark_eV": -0.7}}, "states_at_the_fermi_level_per_eV_per_atom": 0.28, "mean_states_per_eV_per_atom_in_ranges_from_the_fermi_level": {"−1.5 to 0 eV": 0.61, "−0.3 to 0 eV": 0.27, "0 to 0.3 eV": 0.26, "0 to 1.5 eV": 0.49}, "shares_at_the_fermi_level_percent": {"Sr 4d": 29, "Ba 5d": 25, "Ga 4p": 21, "Sn 5p": 17, "Ga 4s": 4, "the rest": 4}, "states_at_the_fermi_level_per_eV_per_atom_of_its_element": {"Ba 5d": 0.48, "Sr 4d": 0.28, "Ga 4s": 0.042, "Ga 4p": 0.21, "Sn 5s": 0.002, "Sn 5p": 0.16}}, "ground_state": {"method": "r²SCAN", "program": "our DFT code", "energy_above_hull_meV_per_atom": 0, "magnetic_order": "none"}, "notes_on_the_results": {"notes": ["Within 1.5 eV of the Fermi level the density of states, per eV and atom and averaged over about 0.1 eV, is highest (1.13) at −1.15 eV. It stays above half of that from −1.73 to −0.83 eV, which reaches beyond those 1.5 eV. Within 1.5 eV of the Fermi level it is lowest (0.24) at −0.25 eV."]}, "run_times": {"this_property": ["Our DFT code, r²SCAN single point with density of states, 2 runs (7 atoms, 8×8×8 k-mesh, 15×15×15 k-mesh for the density of states): 40 to 54 s each on 16 vCPUs (AMD EPYC).", "Of these, the runs added for the analysis of the shells (methods run: r²SCAN) used 11 vCPU-minutes.", "Of these, the runs added for the analysis of the Fermi level (methods run: r²SCAN) used 14 vCPU-minutes.", "A calculation may also rest on runs that weren't added for it."]}}